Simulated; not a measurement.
{"formula": "NaLi2TaO4", "space_group": "I-42m", "property": "electric field gradients and quadrupole couplings", "method": {"name": "r²SCAN", "program": "dft", "known_error": "In our tests on 74 crystals, 83 quadrupole couplings of various elements lay typically 10% from the measured ones, and within 25% four times in five, though small ones can be far off."}, "notes": ["The gradients are for atoms at rest. Vzz is the tensor's principal value of largest size. A coupling is the size of eQVzz/h, for the isotope's tabulated quadrupole moment Q (Stone, IAEA, INDC(NDS)-0833, 2021).", "Spin–orbit coupling is left out, which can move the gradients at and beside Ta. In our tests it moved some heavy elements' by next to nothing, and Bi's in Bi₂Se₃ by over half.", "The remaining notes are on the crystal's structure and ground state.", "In a wide-gap oxide of Ti, V, Nb, Ta, Mo or W, the gap in r²SCAN is typically 0 to 15% below the measured edge of absorption, by our tests."], "values": {"sites": {"Na": {"Vzz_1e21_V_per_m2": 0.83, "asymmetry": 0.0, "Vzz_axis": "along c", "isotope": "23Na", "quadrupole_coupling_size_MHz": 2.09, "highest_NQR_line_MHz": 1.04}, "Li": {"Vzz_1e21_V_per_m2": 0.25, "asymmetry": 0.0, "isotope": "7Li", "quadrupole_coupling_size_MHz": 0.237, "highest_NQR_line_MHz": 0.119}, "Ta": {"Vzz_1e21_V_per_m2": 8.17, "asymmetry": 0.0, "isotope": "181Ta", "quadrupole_coupling_size_MHz": 626, "highest_NQR_line_MHz": 134}, "O": {"Vzz_1e21_V_per_m2": -0.36, "asymmetry": 0.62, "isotope": "17O", "quadrupole_coupling_size_MHz": 0.221, "highest_NQR_line_MHz": 0.062}}}, "structure": {"cell": {"a": 5.167, "c": 7.121}, "sites": [["Na", "2a", 0, 0, 0], ["Li", "4d", 0, 0.5, 0.25], ["Ta", "2b", 0, 0, 0.5], ["O", "8i", 0.2114, 0.2114, 0.3552]], "relaxed_in": "r²SCAN", "starting_structure": "a calculated one from the Alexandria database"}, "ground_state": {"method": "r²SCAN", "program": "dft", "energy_above_hull_meV_per_atom": 69, "magnetic_order": "none"}, "run_times": {"this_property": ["r²SCAN single point with electric field gradients (8 atoms, 384 k-points): 11 s on 4 vCPUs (Intel Xeon)."]}}